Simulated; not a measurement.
{"formula": "Cu2Zn", "space_group": "Cmmm", "property": "electric field gradients and quadrupole couplings", "method": {"name": "r²SCAN", "program": "dft", "known_error": "In our tests on 74 crystals, 83 quadrupole couplings of various elements lay typically 10% from the measured ones, and within 25% four times in five, though small ones can be far off."}, "notes": ["The gradients are for atoms at rest. Vzz is the tensor's principal value of largest size. A coupling is the size of eQVzz/h, for the isotope's tabulated quadrupole moment Q (Stone, IAEA, INDC(NDS)-0833, 2021). A site's number counts its element's sites in the structure's order."], "caution": "Some of these results are doubtful; see the notes after them.", "structure": {"cell": {"a": 3.649, "b": 11.031, "c": 3.606}, "sites": [["Cu", "2a", 0, 0, 0], ["Cu", "2c", 0.5, 0, 0.5], ["Cu", "4i", 0, 0.3351, 0], ["Zn", "4j", 0, 0.1637, 0.5]], "relaxed_in": "r²SCAN", "starting_structure": "a calculated one from the Alexandria database"}, "values": {"sites": {"Cu1": {"Vzz_1e21_V_per_m2": -1.86, "asymmetry": 0.07, "Vzz_axis": "along a", "isotope": "63Cu", "quadrupole_coupling_size_MHz": 9.9, "highest_NQR_line_MHz": 4.96}, "Cu2": {"Vzz_1e21_V_per_m2": -1.76, "asymmetry": 0.11, "Vzz_axis": "along c", "isotope": "63Cu", "quadrupole_coupling_size_MHz": 9.35, "highest_NQR_line_MHz": 4.69}, "Cu3": {"Vzz_1e21_V_per_m2": -1.45, "asymmetry": 0.77, "Vzz_axis": "along b", "isotope": "63Cu", "quadrupole_coupling_size_MHz": 7.71, "highest_NQR_line_MHz": 4.22}, "Zn": {"Vzz_1e21_V_per_m2": -0.63, "asymmetry": 0.26, "isotope": "67Zn", "quadrupole_coupling_size_MHz": 1.86, "highest_NQR_line_MHz": 0.552}}}, "ground_state": {"method": "r²SCAN", "program": "dft", "energy_above_hull_meV_per_atom": 4, "magnetic_order": "none"}, "notes_on_the_results": {"notes": ["By Löwdin's projections, Cu1's d orbitals hold 9.81 electrons, and dxy + dx²−y² − (dxz + dyz)/2 − dz² is 0.00, with z along the axis of Vzz; Cu2's d orbitals hold 9.81 electrons, and dxy + dx²−y² − (dxz + dyz)/2 − dz² is 0.00, with z along the axis of Vzz; Cu3's d orbitals hold 9.82 electrons, and dxy + dx²−y² − (dxz + dyz)/2 − dz² is 0.00, with z along the axis of Vzz. These counts move charge from anions to cations, so they compare only between sites with like neighbours, and to about 0.03 electron. A positive imbalance makes Vzz more positive, but uneven p orbitals, which aren't counted, often outweigh it.", "At Zn, a coarser mesh of k-points may change the gradient by up to a quarter, or by 0.04 × 10²¹ V/m² where it is small.", "The remaining notes are on the crystal's structure and ground state.", "Learned potentials relaxed some other structures of this formula and put them higher, and DFT didn't calculate them, so one may still be lower."]}, "run_times": {"this_property": ["r²SCAN single point with electric field gradients (6 atoms, 5,616 k-points): 29 s on 16 vCPUs (AMD EPYC).", "r²SCAN single point with electric field gradients (6 atoms, 2,496 k-points): 45 s on 4 vCPUs (AMD EPYC).", "r²SCAN single point (6 atoms, 1,200 k-points): 33 s on 4 vCPUs (AMD EPYC).", "Together these used 13 vCPU-minutes."]}}